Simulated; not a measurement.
{"formula": "Ba8AgIn2", "space_group": "C2/m", "property": "altermagnetism and spin splitting", "method": {"name": "r²SCAN", "program": "dft", "known_error": "Its classing of a given order agreed with a second analysis for all 137 antiferromagnets in our tests, so it is as sure as the calculated order and structure."}, "caution": "The crystal's structure or ground state is in some doubt; see the notes after the results.", "structure": {"cell": {"a": 21.34, "b": 6.003, "c": 8.318, "beta": 107.3}, "sites": [["Ba", "4i", 0.0997, 0, 0.438], ["Ba", "4i", 0.1613, 0, 0.9597], ["Ba", "4i", 0.2935, 0, 0.7006], ["Ba", "4i", 0.4705, 0, 0.2068], ["Ag", "2a", 0, 0, 0], ["In", "4i", 0.3155, 0, 0.2943]], "relaxed_in": "r²SCAN", "starting_structure": "a calculated one from the Alexandria database"}, "values": {"is_altermagnet": false, "largest_spin_moment_within_a_sphere_μB": 0.06}, "ground_state": {"method": "r²SCAN", "program": "dft", "energy_above_hull_meV_per_atom": 16, "magnetic_order": "antiferromagnetic"}, "notes_on_the_results": {"notes": ["In the calculated order, spins are opposed in all of the Ba4–Ba4 pairs at 4.00 Å and in all of the Ba1–Ba3 pairs at 4.06 Å. An element's sites are numbered as they come in the structure. The real crystal's pattern can be another.", "It isn't an altermagnet, since an inversion takes one spin's atoms to the other's, which makes the two spins' bands the same at every k-point. None of the orders that were searched is one.", "The remaining notes are on the crystal's structure and ground state.", "Only some starts reach its moments, and DFT often gives such a metal moments that the real one lacks, so this one's may not be real."]}}